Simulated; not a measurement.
{"formula": "Nd(NO3)3·6H2O", "space_group": "P-1", "property": "effective masses", "method": {"name": "r²SCAN+rVV10 without spin–orbit coupling or phonons, as the bare bands' conductivity masses, averaged over each edge's carriers at 300 K", "program": "Our DFT code and BoltzTraP2 26.3.1"}, "notes": ["A carrier's mass is the harmonic mean over directions.", "The distance to the next band is the least at one k-point, among the states within 0.1 eV of the edge.", "A density-of-states mass gives the effective density of states at 300 K, and can lie under the conductivity mass where a band isn't parabolic.", "Real 4f levels, which are left out, can lie within the gap, and then take the place of a band edge.", "Values are capped at 50 mₑ. A heavier mass is only rough, and the interpolation's noise can make it far too light.", "Coordinates of k are in the reciprocal axes of the conventional cell.", "The remaining notes are on the crystal's structure and ground state.", "Nd is calculated as trivalent, with its 4f electrons held in the core, so their moment and levels are left out. Its PAW file is pslibrary's, regenerated with an added f projector that was set by agreement with VASP.", "The gap in r²SCAN+rVV10 is usually too narrow, but the 4f levels that are left out, above all Pr's and Tb's, can really lie inside a wide gap, and make the real one narrower still."], "caution": "The crystal's structure or ground state is in some doubt; see the notes after the results.", "structure": {"cell": {"a": 6.556, "b": 8.952, "c": 11.543, "alpha": 69.16, "beta": 88.23, "gamma": 70.55}, "sites": [["N", "2i", 0.0735, 0.1667, 0.1748], ["N", "2i", 0.0653, 0.1635, 0.5059], ["N", "2i", 0.1804, 0.2689, 0.8151], ["H", "2i", 0.2016, 0.5342, 0.4908], ["H", "2i", 0.2196, 0.5302, 0.9843], ["H", "2i", 0.2409, 0.8409, 0.9376], ["H", "2i", 0.4572, 0.8706, 0.2993], ["H", "2i", 0.3016, 0.749, 0.7124], ["H", "2i", 0.3944, 0.3595, 0.527], ["H", "2i", 0.3667, 0.8937, 0.6131], ["H", "2i", 0.382, 0.6792, 0.133], ["H", "2i", 0.3951, 0.6628, 0.2746], ["H", "2i", 0.2748, 0.8329, 0.3814], ["H", "2i", 0.4208, 0.8969, 0.9728], ["H", "2i", 0.4132, 0.3563, 0.0444], ["Nd", "2i", 0.1956, 0.4034, 0.2742], ["O", "2i", 0.0039, 0.0728, 0.5976], ["O", "2i", 0.0311, 0.0739, 0.1302], ["O", "2i", 0.0641, 0.6933, 0.565], ["O", "2i", 0.0732, 0.6966, 0.8239], ["O", "2i", 0.0895, 0.3399, 0.8894], ["O", "2i", 0.1018, 0.3401, 0.7023], ["O", "2i", 0.2606, 0.1336, 0.2216], ["O", "2i", 0.2577, 0.1161, 0.4791], ["O", "2i", 0.2842, 0.4479, 0.4587], ["O", "2i", 0.2993, 0.4472, 0.0629], ["O", "2i", 0.3402, 0.1372, 0.8502], ["O", "2i", 0.3878, 0.6018, 0.2195], ["O", "2i", 0.3846, 0.7968, 0.9836], ["O", "2i", 0.419, 0.7792, 0.3599], ["O", "2i", 0.4237, 0.7781, 0.674]], "relaxed_in": "r²SCAN+rVV10", "starting_structure": "a calculated one from the Materials Project"}, "values": {"electron_mass_mₑ": 23, "electron_masses_by_direction_mₑ": {"at 8° from a": 13, "at 11° from the normal to the ac plane": 34, "at 8° from c": 41}, "electron_density_of_states_mass_mₑ": 9.5, "effective_density_of_conduction_states_at_300_K_per_cm3": 7.3e+20, "conduction_bottom_at": "zone-boundary point k = (0, 0.5, 0)", "distance_to_the_next_conduction_band_eV": 0.03, "hole_mass_mₑ": 45, "hole_masses_by_direction_mₑ": {"at 3° from [1−10]": 17, "at 12° from [11−1]": "over 50", "at 4° from [101]": "over 50"}, "hole_density_of_states_mass_mₑ": 17, "effective_density_of_valence_states_at_300_K_per_cm3": 1.8e+21, "valence_top_at": "zone-boundary point k = (0, 0.5, 0)", "distance_to_the_next_valence_band_eV": 0.0}, "ground_state": {"method": "r²SCAN+rVV10", "program": "our DFT code", "energy_above_hull_meV_per_atom": 0, "magnetic_order_without_4f_moments": "none"}, "notes_on_the_results": {"notes": ["Holes, whose edge lies at the zone-boundary point k = (0, 0.5, 0): 17.0 mₑ at 3° from [1−10], 220 at 12° from [11−1] and 340 at 4° from [101], with a harmonic mean of 45.1. Their density-of-states mass, with all bands and valleys, is 17.3 mₑ. At the edge's own wavevector, the next band lies 0.03 eV lower. Among the states within 0.1 eV of the edge, that vertical distance falls to zero.", "The remaining notes are on the crystal's structure and ground state.", "Learned potentials relaxed some other structures of this formula and put them higher, and DFT didn't calculate them, so one may still be lower."], "on_the_method": {"known_error": "We have no test on crystals of molecules or on bands as narrow as its electrons' and holes', whose masses depend strongly on the functional, and whose real carriers often hop as small polarons."}}, "run_times": {"this_property": ["Our DFT code, r²SCAN+rVV10 single point with band energies, 4 runs (62 atoms, 18 k-points): from 24 s (bands at 31 k-points) to 93 s (bands at 320 k-points) on 16 vCPUs (Intel Xeon), summing to 3.9 min.", "BoltzTraP2, band interpolation and Boltzmann transport (62 atoms, 8 bands, 68 irreducible k-points): 3 s on 4 vCPUs (AMD EPYC).", "Together these used 62 vCPU-minutes."]}}